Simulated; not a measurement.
{"formula": "KCrGeSe3", "space_group": "P2_1/m", "property": "magnetic ordering temperature, exchange couplings and magnons", "method": {"name": "r²SCAN+rVV10 fit to collinear orders' energies, with a classical Monte Carlo", "program": "The DFT code and UppASD 6.0.2", "known_error": "On insulators in our tests, it came within a quarter of the measured ordering temperature for 8 of 17, and was mostly too high."}, "notes": ["These values belong to the calculated collinear order, which may well not be the real one, and another order would have others.", "The couplings are from the energies of collinear orders, with the relaxed crystal held. 12 runs were made, in cells of up to 24 atoms. The k-meshes have 30 to 60 points.", "The Curie–Weiss temperature is much rougher than an ordering temperature, and can have the wrong sign where couplings compete.", "A coupling's neighbours are the number of such pairs that an atom of its first site has, on average.", "The model lacks the coupling between spins two steps apart along a row of neighbours that repeats every 3.78 Å. Where other fits of ours had such a coupling, it made 23 of 149 otherwise stable orders unstable, so a spiral isn't ruled out for the crystal.", "With the same couplings, quantum spins S would have mean-field and Curie–Weiss temperatures (S + 1)/S times as large as these classical ones.", "For Cr, Mn, Fe and Ni, r²SCAN's couplings are about 1.2 to 2.2 times too strong (judging by Alaei et al., arXiv:2504.15764). Classical spins order too low, which partly hides that in the temperature.", "The remaining notes are on the crystal's structure and ground state.", "Without a U, the gap in r²SCAN+rVV10 of a compound with moments on an open d shell can be several times too narrow.", "r²SCAN+rVV10 can choose the wrong magnetic order, or give one to a crystal that really has none."], "caution": "Some of these results are doubtful; see the notes after them.", "structure": {"cell": {"a": 8.277, "b": 3.777, "c": 10.232, "beta": 110.53}, "sites": [["K", "2e", 0.2185, 0.25, 0.2608], ["Cr", "2e", 0.6294, 0.25, 0.1543], ["Ge", "2e", 0.1291, 0.25, 0.5541], ["Se", "2e", 0.1411, 0.25, 0.7951], ["Se", "2e", 0.5905, 0.25, 0.9008], ["Se", "2e", 0.6509, 0.25, 0.4155]], "relaxed_in": "r²SCAN+rVV10", "starting_structure": "a calculated one from the Open Quantum Materials Database"}, "values": {"curie_temperature_K": 90, "mean_field_temperature_K": 240, "curie_weiss_temperature_K": 240, "model_keeps_the_order": true, "magnon_bandwidth_meV": 63, "spin_wave_stiffness_meV_Å2": 52, "exchange_stiffness_pJ_per_m": 0.41, "mean_spins_with_what_they_induce_μB": {"Cr": 3.0}, "chief_couplings": [{"pair": "Cr–Cr", "distance_Å": 3.66, "neighbours": 2, "J_meV": 15.6}, {"pair": "Cr–Cr", "distance_Å": 3.78, "neighbours": 2, "J_meV": 13.8}, {"pair": "Cr–Cr", "distance_Å": 7.8, "neighbours": 2, "J_meV": 1.4}, {"pair": "Cr–Cr", "distance_Å": 8.05, "neighbours": 2, "J_meV": 0.23}]}, "ground_state": {"method": "r²SCAN+rVV10", "program": "dft", "energy_above_hull_meV_per_atom": 16, "magnetic_order": "ferromagnetic", "kind_of_order_is_decided_in_this_method": false}, "notes_on_the_results": {"notes": ["They are fitted to E = −Σ J e·e over pairs of unit vectors, so a positive J favours parallel spins. There are 4 couplings, out to 8.0 Å, which take in those of longer bonds. The fit has no separate term for one bond within that reach, at 6.47 Å, so its coupling is either missing or taken in by others. The fit misses the energies by 0.28 meV per spin, where those energies span 45 meV per spin.", "All of one atom's couplings add up to: Cr +61.9 meV.", "In the model this order is stable against every small turn, so no spiral, canting or other order lies lower.", "In one direction its order has next to no stiffness, since its layers or chains are hardly coupled or since couplings cancel, and a lone layer or chain of such spins never quite orders. So the Monte Carlo's figure is only an estimate: the temperature at which the order spreads across the finite sample that was simulated, or across one of its layers. Whether and where the real crystal orders would depend on its anisotropy and on quantum fluctuations, which are left out.", "The magnons are from linear spin-wave theory without anisotropy. Their stiffness is the geometric mean of three principal values that run from 8.2 to 170 meV Å².", "The remaining notes are on the crystal's structure and ground state.", "The magnetic order is undecided, since the lowest states are too close to rank with confidence.", "The gap depends on the order: in r²SCAN+rVV10 and on the same k-points, another state, with opposed spins and no net moment, has a gap that is 0.07 eV wider."]}, "run_times": {"this_property": ["r²SCAN+rVV10 single point, 12 runs (spin-polarised): from 6 s (12 atoms, 60 k-points) to 53 s (24 atoms, 36 k-points) on 16 vCPUs, summing to 4.1 min.", "UppASD, classical Heisenberg Monte Carlo temperature scan with the model's ground state and spin waves (2 spins and 8 couplings per cell, supercells of some thousands of spins): 20 s on 16 vCPUs (AMD EPYC).", "Together these used 70 vCPU-minutes."]}}